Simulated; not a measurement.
{"formula": "RbOsCl2F6", "space_group": "Pmmn", "property": "band gap", "method": {"name": "HSE06, without phonons or spin–orbit coupling", "program": "dft", "known_error": "In our one test on a magnet of a 4d or 5d metal HSE06's gap was about 2 eV wider than the measured one, and in 44 magnetic insulators of 3d metals it missed by 0.7 eV on average."}, "notes": ["Excitations within a partly filled d shell can absorb light far below this gap.", "Spin–orbit coupling, which is left out, may change this gap.", "Coordinates of k are in the reciprocal axes of the conventional cell.", "The remaining notes are on the crystal's structure and ground state.", "The magnetic orders were compared without spin–orbit coupling, which is strong on Os, and can change which is lowest.", "r²SCAN+rVV10 can choose the wrong magnetic order, or give one to a crystal that really has none."], "caution": "The crystal's structure or ground state is in some doubt; see the notes after the results.", "values": {"band_gap_eV": 3.62, "gap_type": "indirect", "valence_top_at": "Γ", "conduction_bottom_at": "zone-boundary point k = (0, 0.5, 0)", "least_direct_gap_eV": 3.7, "least_direct_gap_at": "Γ", "band_gap_with_spin_orbit_eV": null}, "structure": {"origin_choice": 2, "cell": {"a": 6.268, "b": 7.409, "c": 8.414}, "sites": [["Rb", "2a", 0.25, 0.25, 0.0869], ["Os", "2b", 0.25, 0.75, 0.3239], ["Cl", "4e", 0.25, 0.615, 0.7924], ["F", "4e", 0.25, 0.4956, 0.3199], ["F", "4f", 0.5348, 0.25, 0.5238], ["F", "4f", 0.5362, 0.25, 0.8398]], "relaxed_in": "r²SCAN+rVV10", "starting_structure": "a calculated one from the Alexandria database"}, "ground_state": {"method": "r²SCAN+rVV10", "program": "dft", "energy_above_hull_meV_per_atom": 84, "band_gap_eV": 2.0, "band_gap_with_spin_orbit_eV": 1.76, "magnetic_order": "antiferromagnetic"}, "notes_on_the_results": {"notes": ["HSE06 with spin–orbit coupling isn't set up here for magnets. The change that the coupling makes in r²SCAN+rVV10 would leave a gap of 3.38 eV, but what it does to this partly filled shell there needn't hold in HSE06.", "The remaining notes are on the crystal's structure and ground state.", "The crystal's relaxation moved far from the starting structure."]}, "run_times": {"this_property": ["HSE06 single point with band energies (20 atoms, 24 k-points, bands at 4 k-points, spin-polarised): 75 s on 16 vCPUs (Intel Xeon)."]}}